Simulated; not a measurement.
{"formula": "Li3DySe3", "space_group": "R-3", "property": "refractive index and optical absorption", "method": {"name": "r²SCAN by independent particles, moved to HSE06's gap, without excitons, local fields, phonons or spin–orbit coupling", "program": "our DFT code", "known_error": "We have no test with 4f electrons held in the core, and in our tests on 54 other crystals with direct gaps over 1.2 eV, it missed the refractive index measured below the gap by 3% on average."}, "notes": ["The 4f electrons of Dy are held in the core, so every transition from or to them is missing, and the real crystal can absorb light below these onsets.", "The onsets share the error of HSE06's gap. In our tests on six semiconductors with 4f electrons in the core, HSE06's gap was narrower than the measured one, mostly an edge of absorption, by 0.35 eV on average and by up to 0.6.", "Coordinates of k are in the reciprocal axes of the conventional cell.", "The remaining notes are on the crystal's structure and ground state.", "Dy is calculated as trivalent, with its 4f electrons held in the core, so their moment and levels are left out. Its PAW file is pslibrary's, regenerated with an added f projector that was set by agreement with VASP.", "The gap in r²SCAN is usually too narrow, but the 4f levels that are left out, above all Pr's and Tb's, can really lie inside a wide gap, and make the real one narrower still."], "values": {"refractive_index_at_long_wavelengths": 2.24, "electronic_permittivity": 5.01, "refractive_index_at_589_nm": 2.36, "refractive_index_at_589_nm_by_polarisation": {"across c": 2.35, "along c": 2.37}, "birefringence_at_long_wavelengths": 0.018, "birefringence_at_589_nm": 0.025, "abbe_number": 14, "onset_of_direct_absorption_at_1_per_μm_eV": 3.81, "onset_above_band_gap_eV": 0.4, "onset_of_direct_absorption_at_10_per_μm_eV": 4.1, "direct_absorption_at_589_nm_per_μm": 0, "efficiency_of_an_ideal_solar_cell_0.5_μm_thick_by_direct_absorption_percent": 0.2}, "structure": {"cell": {"a": 7.286, "c": 20.124}, "sites": [["Li", "18f", 0.009, 0.3069, 0.1211], ["Dy", "6c", 0, 0, 0.3339], ["Se", "18f", 0.0041, 0.3634, 0.9174]], "relaxed_in": "r²SCAN", "starting_structure": "a calculated one from the Alexandria database"}, "ground_state": {"method": "r²SCAN", "program": "our DFT code", "energy_above_hull_meV_per_atom": 24, "magnetic_order_without_4f_moments": "none"}, "notes_on_the_results": {"notes": ["Every transition is moved up by 0.48 eV, which makes the least direct gap 3.81 eV, as in HSE06. The band gap in HSE06 is 3.40 eV, and without phonons nothing is absorbed between the two.", "The transition across r²SCAN's least direct gap, at a point near k = (0.35, 0.04, 0.1), is weak: its Kane energy 2|p|²/m is 0.40 eV, as a mean over polarisations (0.00 across c and 1.2 along c). The first transition at that point whose mean Kane energy is 1 eV or more lies 0.49 eV higher.", "Some polarisation reaches 1 per μm at 3.81 eV, and at 3.93 eV all of them do, a spread of 0.13 eV. By axis, it is first reached at 3.93 eV across c and 3.81 eV along c.", "Up to 11 eV, the mean ε₂, smoothed by 0.1 eV, has peaks of 7.9 at 4.5 eV, 6.0 at 5.4 eV and 8.3 at 7.0 eV."]}, "run_times": {"this_property": ["Our DFT code, HSE06 single point with band energies (14 atoms, 50 k-points, bands at 3 k-points): 2.1 min on 16 vCPUs (AMD EPYC).", "Our DFT code, r²SCAN single point with independent-particle optics (14 atoms, 4×4×4 k-mesh, 137 bands, k·p interpolation between the k-points): 33 s on 4 vCPUs (AMD EPYC).", "Our DFT code, r²SCAN single point with independent-particle optics (14 atoms, 4×4×4 k-mesh, 1 k-point for the optics, 37 empty bands): 10 s on 4 vCPUs (AMD EPYC).", "Together these used 37 vCPU-minutes."]}}